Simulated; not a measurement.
{"formula": "Pr2O2Te", "space_group": "I4/mmm", "property": "point defect", "of": {"defect": "Mg on Pr's site"}, "method": {"name": "DD-RSH-CAM supercell at one k-point, with the atoms held where r²SCAN left them after a search in PBEsol, and corrected for its size", "program": "VASP 6.6.1, with our DFT code for the band gap and the permittivities, and pydefect 0.10.1 for the correction", "known_error": "Four deep acceptors' levels were 0.4 to 1.2 eV deeper than measured."}, "notes": ["Charges from +1 to −1 were calculated, in a supercell of 60 atoms whose images lie 11.6 Å apart. There, at one mean-value k-point, away from Γ, VASP relaxed eight defect structures with PBEsol, and then, with r²SCAN, the best at each charge that the defect held. A relaxation stops, often at its first step in the second functional, once it is predicted to gain under 4 meV more in the first or 8 meV in the second, and that gain is counted. One that runs out of steps may have up to 50 meV left. The size correction (after Kumagai and Oba) uses a static permittivity of 14 to 23 by axis.", "A real Pr ion may take a hole itself, and turn tetravalent, so a state or level that has holes on other atoms may not be real.", "Only the nearest neighbours are listed, so longer bonds may be left out.", "In our tests on nine oxides of Zn, Cd or main-group metals, DD-RSH-CAM's gap was always wider than the measured one, by 0.7 eV on average. So this gap may be too wide, and levels may lie nearer one edge or both than is given.", "The remaining notes are on the crystal's structure and ground state.", "Pr is calculated as trivalent, with its 4f electrons held in the core, so their moment and levels are left out. Its PAW file is pslibrary's, regenerated with an added f projector that was set by agreement with VASP.", "Pr's filled 4f level can really lie above the anions' bands, and narrow the gap greatly.", "The gap in r²SCAN is usually too narrow, unless a real 4f level lies inside it.", "With spin–orbit coupling a gap in r²SCAN is usually too narrow, so it needn't be nearer the real one than the gap without.", "The ground state's values with spin–orbit coupling are our DFT code's without it, plus the changes that VASP finds in r²SCAN, since our DFT code can't add it with our PAW files that hold 4f electrons in the core."], "caution": "The crystal's structure or ground state is in some doubt; see the notes after the results.", "structure": {"cell": {"a": 4.097, "c": 13.063}, "sites": [["Pr", "4e", 0, 0, 0.3406], ["O", "4d", 0, 0.5, 0.25], ["Te", "2a", 0, 0, 0]], "relaxed_in": "r²SCAN", "starting_structure": "a measured one from the Crystallography Open Database"}, "values": {"host_band_gap_eV": 2.67, "stable_charges": [0, -1], "further_charges_may_be_stable": true, "transition_levels": [{"charges": "0/-1", "above_valence_band_eV": 0.69, "below_conduction_band_eV": 1.97}]}, "ground_state": {"method": "r²SCAN", "program": "our DFT code", "energy_above_hull_meV_per_atom": 0, "magnetic_order_without_4f_moments": "none"}, "notes_on_the_results": {"notes": ["VASP then ran DD-RSH-CAM on two of the defect's structures and on the perfect cell, with the atoms held. Those are the states that were stable in r²SCAN or might become so, and the hybrid hasn't tested any other charge. The valence-band top is the perfect cell's highest level, moved by r²SCAN's step from its k-point to the true top, and the gap of 2.7 eV is DD-RSH-CAM's by our DFT code. These values leave out spin–orbit coupling, which narrows the ground state's gap by 0.12 eV. The 4f electrons of Pr are held in the core, so any band edge, level or trapping that they would bring is left out. DD-RSH-CAM's share of exact exchange falls from 100% at short range to 16% at long range, which is the inverse of the crystal's electronic permittivity, and is half way between at 0.4 Å.", "As the Fermi level rises through the gap, the defect's charge goes from 0 to −1. (0/−1) lies 0.69 eV above the valence-band top and 1.97 eV below the conduction-band bottom. No positive state was found to be stable in the gap (but no starting structure put a second hole into the first one's distortion).", "Counting from the valence-band top, the study from r²SCAN's energies, in HSE06's gap of 2.4 eV, has (0/−1) at 0.19 eV. That puts (0/−1) 2.17 eV below HSE06's conduction-band bottom. That study's energy at a charge of 0 isn't plain r²SCAN's, whose self-interaction tends to spread a carrier. The trapped hole's energy is taken from its orbital, as calculated in the same structure without that carrier.", "At a charge of −1, it has 4 O at 2.04 Å, where Pr had 4 O at 2.37 Å, and lies 0.8 Å off the site. At a charge of 0, with one unpaired electron and 75% of the atoms' spin on two Te, it has 4 O at 2.05 Å, where Pr had 4 O at 2.37 Å, and lies 0.8 Å off the site.", "The remaining notes are on the crystal's structure and ground state.", "The ground state's band edges weren't searched for again with spin–orbit coupling, so its gap with that may be too wide."]}, "run_times": {"this_property": ["Our DFT code, r²SCAN DFPT permittivity and Born charges with their ground state (5 atoms, 147 k-points, 256-point k-mesh for the field's response in a reduced basis, 1,872-point k-mesh for the sum of the electric susceptibility): 1.8 min on 4 vCPUs (AMD EPYC 9R45).", "Our DFT code, RPA@r²SCAN dielectric matrix at one q-point with its ground state (5 atoms, 9 k-points, 984 empty bands, 150 eV screening cutoff): 9 s on 16 vCPUs (Intel Xeon).", "Our DFT code, DD-RSH-CAM single point (5 atoms, 147 k-points): 14 s on 16 vCPUs (AMD EPYC).", "Our DFT code, DD-RSH-CAM's screened stand-in single point with band energies (5 atoms, 147 k-points, bands at 4 k-points): 42 s on 16 vCPUs (AMD EPYC).", "Our DFT code, r²SCAN single point (5 atoms, 100 k-points): 9 s on 4 vCPUs (Intel Xeon).", "Our DFT code, HSE06 single point with band energies (5 atoms, 147 k-points, bands at 4 k-points): 44 s on 16 vCPUs (AMD EPYC).", "Our DFT code, r²SCAN single point with band energies (5 atoms, 147 k-points, bands at 4 k-points): 11 s on 4 vCPUs (Intel Xeon).", "Our DFT code, r²SCAN DFPT Γ-point phonons, permittivity and Born charges with their ground state (5 atoms, 147 k-points, 256-point k-mesh for the field's response in a reduced basis, 1,872-point k-mesh for the sum of the electric susceptibility): 3.2 min on 4 vCPUs (Intel Xeon).", "pydefect, finite-size charge corrections, 11 runs: 2 to 3 s each on 4 vCPUs (Intel Xeon), summing to 25 s.", "Its runs, timed or not, include those on the perfect crystal, and the semilocal search for the defect's structures."]}}